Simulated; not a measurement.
{"formula": "SrWO4", "space_group": "I4_1/a", "property": "the optical frequencies, with the atoms that move in each", "method": {"name": "lattice dynamics at Γ, starting from the crystal as relaxed in vdW-DF2", "program": "VASP 6.6.1", "run_in": "vdW-DF2", "as_run": ["VASP calculated the vibrations at Γ from displacements in vdW-DF2, for the relaxed crystal."], "in_general": "The harmonic frequencies at the zone centre of the primitive cell are calculated in the ground state's own method and magnetic order, for a metal or an insulator. They leave out the longitudinal shift, anharmonicity and the rest of the zone, so they can't show that a crystal is stable. Against 15 or more crystals' measurements, r²SCAN's and HSE06's highest frequency was typically 2 or 3% off, more if soft. Our DFT code gives the force constants, or VASP the forces on displaced atoms, from which our own scripts take them. The scripts impose the crystal's symmetry and the acoustic sum rule, and find the modes."}, "notes": ["VASP calculated the vibrations at Γ from displacements in vdW-DF2, for the relaxed crystal."], "values": {"lowest_optical_vibration_at_Γ_in_cm⁻¹": 80, "highest_vibration_at_Γ_without_the_longitudinal_shift_in_cm⁻¹": 871}, "structure": {"origin_choice": 2, "cell": {"a": 5.539, "c": 12.3}, "sites": [["Sr", "4a", 0, 0.25, 0.125], ["W", "4b", 0, 0.25, 0.625], ["O", "16f", 0.1373, 0.0121, 0.7063]], "relaxed_in": "vdW-DF2", "starting_structure": "a calculated one from the Materials Project"}, "notes_on_the_results": {"notes": ["Optical vibrations at Γ in cm⁻¹, each with the element that has the largest share of its kinetic energy: 80 (78% W), 97 (×2, 66% W), 127 (×2, 82% Sr), 129 (×2, 58% O), 130 (71% Sr), 147 (×2, 46% O), 153 (92% Sr), 181 (100% O), 221 (×2, 92% O), 234 (100% O), 244 (90% O), 289 (×2, 89% O), 315 (100% O), 316 (100% O), 352 (96% O), 357 (×2, 95% O), 385 (98% O), 386 (100% O), 755 (90% O), 756 (×2, 88% O), 760 (×2, 88% O), 793 (88% O), 870 (100% O), 871 (100% O). In a polar crystal these are the transverse frequencies.", "Each element's frequency in cm⁻¹, if one of its atoms moved in every primitive cell, all in step, with the other atoms held, as a root mean square over sites and directions: Sr 128, W 285 and O 495. The root mean square of all the frequencies at Γ, with the three acoustic ones as zero, is 424 cm⁻¹."]}, "run_times": {"this_calculation": ["VASP, vdW-DF2 forces in one displaced cell for Γ phonons, 10 runs (12 atoms, 4×4×4 k-mesh): 2.0 to 3.9 min each on 16 vCPUs, summing to 32 min."]}}